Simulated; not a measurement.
{"formula": "ZnMnTi(PO4)3", "space_group": "Cc", "property": "effective masses", "method": {"name": "r²SCAN+U without spin–orbit coupling or phonons, as the bare bands' conductivity masses, averaged over each edge's carriers at 300 K", "program": "The DFT code and BoltzTraP2 26.3.1"}, "notes": ["A carrier's mass is the harmonic mean over directions.", "The distance to the next band is the least at one k-point, among the states within 0.1 eV of the edge.", "A density-of-states mass is that of one band with both spins which would hold as many carriers.", "The moments are held in their order, which a real crystal may have lost at 300 K. Another order, even of nearly the same energy, can halve or double a heavy mass.", "These masses can depend strongly on the U, and with the same U two codes differed by a quarter in one of our tests. Real carriers in such a crystal may hop as small polarons, which are left out.", "Coordinates of k are in the reciprocal axes of the conventional cell.", "The remaining notes are on the crystal's structure and ground state.", "In our tests on oxides, the gap in r²SCAN with a U missed measured ones by 0.5 eV on average, and was about as often too wide as too narrow.", "r²SCAN+U can choose the wrong magnetic order, or give one to a crystal that really has none.", "With a U, an order of the d orbitals can distort a crystal far more than it really does."], "caution": "Some of these results are doubtful; see the notes after them.", "structure": {"cell": {"a": 14.432, "b": 8.515, "c": 8.566, "beta": 124.59}, "sites": [["Zn", "4a", 0, 0.246, 0], ["Mn", "4a", 0.1405, 0.2543, 0.8564], ["Ti", "4a", 0.353, 0.2483, 0.6438], ["P", "4a", 0.0976, 0.3998, 0.4505], ["P", "4a", 0.2447, 0.041, 0.2562], ["P", "4a", 0.3948, 0.3976, 0.0425], ["O", "4a", 0.0118, 0.325, 0.2536], ["O", "4a", 0.0811, 0.3507, 0.5998], ["O", "4a", 0.0814, 0.4192, 0.9315], ["O", "4a", 0.1517, 0.1439, 0.1003], ["O", "4a", 0.1947, 0.0631, 0.8332], ["O", "4a", 0.2135, 0.3492, 0.4978], ["O", "4a", 0.2827, 0.3543, 0.0057], ["O", "4a", 0.303, 0.0622, 0.6868], ["O", "4a", 0.3399, 0.146, 0.4148], ["O", "4a", 0.4021, 0.3436, 0.8778], ["O", "4a", 0.4128, 0.4218, 0.5545], ["O", "4a", 0.4846, 0.326, 0.2368]], "relaxed_in": "r²SCAN+U (U = 1.7 eV on Mn and 1.4 eV on Ti)", "starting_structure": "a calculated one from the Materials Project"}, "values": {"electron_mass_mₑ": 2.3, "electron_masses_by_direction_mₑ": {"at 3° from the normal to the bc plane": 0.94, "along b": 7.1, "at 3° from c": 9.3}, "electron_density_of_states_mass_mₑ": 2.9, "effective_density_of_conduction_states_at_300_K_per_cm3": 1.3e+20, "conduction_bottom_at": "near k = (0, 0.7, 0)", "distance_to_the_next_conduction_band_of_its_spin_eV": 0.33, "distance_to_the_conduction_bottom_of_the_other_spin_eV": 0.98, "hole_mass_mₑ": 3.2, "hole_masses_by_direction_mₑ": {"at 10° from the normal to the bc plane": 2.5, "along b": 3.4, "at 10° from c": 4.0}, "hole_density_of_states_mass_mₑ": 2.2, "effective_density_of_valence_states_at_300_K_per_cm3": 8.2e+19, "valence_top_at": "zone-boundary point k = (1, 0, 0)", "distance_to_the_next_valence_band_of_its_spin_eV": 0.25, "distance_to_the_valence_top_of_the_other_spin_eV": 1.01}, "ground_state": {"method": "r²SCAN+U", "program": "dft", "energy_above_hull_meV_per_atom": 31, "magnetic_order": "ferromagnetic"}, "notes_on_the_results": {"notes": ["The gap of these bands, 1.17 eV, is well under HSE06's, 2.81, but HSE06 can overstate the gaps of such compounds, so either may be the nearer.", "The remaining notes are on the crystal's structure and ground state.", "The crystal's relaxation began in space group R3c with 36 atoms in the primitive cell, and didn't keep that symmetry.", "The gap depends on the magnetic order: on the k-points of the final runs in r²SCAN+U, an order with opposed spins at +4.3 meV per Mn has a gap about 0.4 eV wider than the given order's."], "on_the_method": {"known_error": "We have no test on magnets or on bands as narrow as its holes', whose masses depend strongly on the functional and the U, and whose real carriers often hop as small polarons."}}, "run_times": {"this_property": ["r²SCAN+U single point with band energies, 7 runs (36 atoms, 128 k-points, spin-polarised): from 58 s (bands at 1 k-point) to 6.3 min (bands at 320 k-points) on 16 vCPUs (AMD EPYC), summing to 23 min.", "BoltzTraP2, band interpolation and Boltzmann transport (36 atoms, 4 bands, 547 irreducible k-points): 16 s on 4 vCPUs (AMD EPYC).", "Together these used 6.2 vCPU-hours."]}}